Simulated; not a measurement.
{"molecule": "MeCN", "what": "How acetonitrile ionises, takes up an electron and breaks into ions, in the gas", "formula": "C2H3N", "smiles": "CC#N", "about": "Each species is calculated as one molecule in vacuum, in its lowest form found. Molecules are chosen to fill series, and some have never been made.", "series": ["The ions of the nitriles XCN, in the gas", "Ions by the loss of all but CN from the nitriles XCN, in the gas", "Ions by the loss of N from the nitriles XCN, in the gas", "Ions by the loss of H from the nitriles XCN, in the gas"], "method": {"program": "PySCF 2.15.1, with density fitting. Our own code converges most of its orbitals, by direct minimisation, moves the atoms, and does some of its sums in a faster order.", "structures": "Relaxed in ωB97X-D3(BJ) and def2-TZVP (def2-SVP on C and H past 12 atoms), with core potentials beyond Kr, and with diffuse s and p functions for an anion. Differences of its forces gave the harmonic vibrations. Hirshfeld's charges and spins rest on spherical, spin-restricted Hartree–Fock atoms in their ground configurations, with fractional fillings.", "search": "A neutral's shapes, conformers and spins were searched with the learned potential OrbMol-v2, and then with DFT. Each ion was relaxed in its likely spins, first in def2-SVP, from the neutral's structure, from forms that the potential proposed and, with up to 8 atoms, from stretched and bent ones. It's the lowest form that any start reached, even if its bonds changed. Other isomers weren't searched for, and may lie lower.", "energies": "Differences of single points on those structures, with all electrons and scalar relativity (X2C), in x2c-TZVPPall with diffuse s, p and d functions (on H, x2c-TZVPall with a diffuse s). Each electronic state is the lowest found in ωB97X-D3(BJ), and the other methods start from it. Open shells are unrestricted, and so is a singlet where that was found to lower it. The main method is ωB97M-V, whose VV10 term is added after convergence, and B2GP-PLYP is a double hybrid. Each species has the spin that is lowest in ωB97M-V, unless all three other functionals put another lower. PBE0, and r²SCAN more so, tend to spread a hole or an extra electron too widely, which makes such ions too stable. An anion counts only if it holds its electron, in ωB97M-V and at its own structure, since the energy of one that doesn't depends on the basis.", "CCSD(T)": "On BHandHLYP's determinant of the same state, in x2c-QZVPPall with diffuse s to f functions (on H, x2c-TZVPPall with diffuse s and p). The empty orbitals are cut to the natural ones with fillings over about 10⁻⁴, and MP2 adds the rest. The valence is correlated, with the outer core of groups 1 to 12 and the filled d shell of groups 13 and 14. It isn't extrapolated to a complete basis.", "shared_terms": "Every method's value includes the same spin–orbit shift, from two-component X2C with Boettger's screening, in a split-valence basis, with 30% exact and 70% non-collinear Slater exchange, whose spin part is scaled where a transition metal's spin would otherwise change. In tests that scaling itself lowered a state by up to 0.14 eV (2% of an ionisation energy), and which states had it isn't recorded. The shift can also miss much of a degenerate level's lowering, which matters most in small radicals of heavy metals. Adiabatic values and thresholds are for 0 K, with the same unscaled zero-point energies. Vertical ones have none. An affinity is positive where the anion lies below the neutral.", "neutrals_whose_search_was_refined_in_PBE0-D3(BJ)_in_dft": ["MeCN", "CH3"]}, "checks_against_measurements": ["On 58 measured vertical ionisation energies of main-group molecules (all closed-shell, and mostly halides, hydrides and organics), ωB97M-V is off by a mean of 0.14 eV (1.3%), which passes the limit of 3% that was set beforehand, as do its trends. Its mean signed error is -0.7%, and its largest is 0.64 eV. Its differences between related molecules are 8% off, and 123 of the 123 that are clearly not zero have the right sign. The other methods' mean errors are PBE0-D3(BJ) 2.6% on 58, r²SCAN-D4 3.9% on 58, B2GP-PLYP-D3(BJ) 1.5% on 58, CCSD(T) 0.8% on 57.", "On 34 measured adiabatic ionisation energies of main-group molecules (mostly small hydrides, halides and alkyls, and none of Ga, In, Sn or Zn), ωB97M-V is off by a mean of 0.16 eV (1.6%), which passes the limit of 3% that was set beforehand, as do its trends. Its mean signed error is -1.5%, and its largest is 0.49 eV. Its differences between related molecules are 6% off, and 62 of the 63 that are clearly not zero have the right sign. The other methods' mean errors are PBE0-D3(BJ) 2.0% on 52, r²SCAN-D4 2.6% on 52, B2GP-PLYP-D3(BJ) 1.4% on 52, CCSD(T) 0.7% on 52. Cases that ωB97M-V was probably fitted to don't count for it.", "On 16 measured thresholds of dissociative ionisation (of halomethanes, three hydrides and three carbonyls), ωB97M-V is off by a mean of 0.25 eV (2.1%), which passes the limit of 3% that was set beforehand, as do its trends. Its mean signed error is -2.1%, and its largest is 0.86 eV. Its differences between related molecules are 8% off, and 20 of the 21 that are clearly not zero have the right sign. The other methods' mean errors are PBE0-D3(BJ) 0.8% on 16, r²SCAN-D4 2.1% on 16, B2GP-PLYP-D3(BJ) 4.0% on 16, CCSD(T) 1.0% on 14.", "Vertical affinities and the other thresholds have no check of their own."], "check_of_the_search": "120 of these molecules, of up to 25 atoms, were drawn at random and calculated again from other starts, with twice the search. Of 63 main-group ones, 59 kept their ionisation energies and adiabatic affinity within 0.05 eV (about 0.5% of an ionisation energy), and in 1 a value changed by over 0.2 eV or only one search found the ion. Of 57 with a transition metal, 54 kept their ionisation energies and adiabatic affinity within 0.05 eV (about 0.5% of an ionisation energy), and in none a value changed by over 0.2 eV or only one search found the ion.", "check_in_a_second_code": "Psi4 1.11 repeated ωB97M-V's single points for 56 small molecules drawn at random, from its own first guess and with no search for the electronic state. Of 99 adiabatic ionisation energies and affinities, 88 agree within 0.02 eV (about 0.2% of an ionisation energy, or 1% of an affinity), and 9 differ by over 0.1 eV. In 8 of those Psi4's total energies are the higher, as they would be if it stopped in a higher state. The median difference is 0.3 meV. ", "ionisation": {"vertical_ionisation_energy": {"eV": {"ωB97M-V": 12.27, "PBE0-D3(BJ)": 12.22, "r²SCAN-D4": 12.13, "B2GP-PLYP-D3(BJ)": 12.5, "CCSD(T)": 12.59}, "agreement": "They agree on its sign, and span 0.46 eV (4% of ωB97M-V's).", "of_which_eV": {"spin–orbit": 0.0}}, "adiabatic_ionisation_energy": {"eV": {"ωB97M-V": 11.86, "PBE0-D3(BJ)": 11.78, "r²SCAN-D4": 11.68, "B2GP-PLYP-D3(BJ)": 12.06, "CCSD(T)": 12.14}, "agreement": "They agree on its sign, and span 0.46 eV (4% of ωB97M-V's).", "of_which_eV": {"zero-point": -0.14, "spin–orbit": 0.0}}, "the_ion's_relaxation_from_the_neutral's_structure_in_ωB97M-V_eV": -0.27, "the_orbital_that_is_emptied_in_ωB97M-V": {"percent_on": {"N 2p": 50, "C 2p": 40, "H 1s": 8}, "rms_radius_Å": 1.4, "without_that_electron_it_is_a": "doublet"}}, "attachment": {"notes": ["At the neutral's structure, MeCN⁻ isn't bound in these calculations, so no vertical affinity is given.", "No form of MeCN⁻ was found that holds its electron and lies less than 1 eV above MeCN, in ωB97X-D3(BJ) and without zero-point energy.", "With its dipole of 4.0 D in ωB97M-V, the neutral may hold an electron very weakly at its own structure, farther out than these bases reach."]}, "breaking": {"a_threshold_is": "The least energy that an electron has to bring, for two parts at rest in their lowest forms. An ion can appear later than that, since no barrier or rate of breaking is calculated, and attachment happens only at the molecule's resonances, which aren't calculated either. A negative threshold means that the step gives out energy. To break a bond into neutrals or an ion pair, an electron usually has to excite the molecule first, which can take several eV more than the energy given. Only the breaks that are listed were calculated, and another, such as one within a ligand or the loss of H2 or HX, may need less.", "breaks": [{"parts": [{"species": "CN", "name": "cyano radical", "spins": {"CN": "doublet", "CN⁺": "triplet", "CN⁻": "singlet"}, "in_ωB97M-V_eV": {"adiabatic ionisation energy": 13.84, "adiabatic electron affinity": 4.18}}, {"species": "CH3", "name": "methyl radical", "spins": {"CH3": "doublet", "CH3⁺": "singlet", "CH3⁻": "singlet"}, "in_ωB97M-V_eV": {"adiabatic ionisation energy": 9.74, "adiabatic electron affinity": 0.05}}], "thresholds": [{"bond dissociation energy at 0 K": "MeCN → CN + CH3", "eV": {"ωB97M-V": 5.54, "PBE0-D3(BJ)": 5.41, "r²SCAN-D4": 5.08, "B2GP-PLYP-D3(BJ)": 5.38, "CCSD(T)": 5.2}, "agreement": "They agree on its sign, and span 0.46 eV (8% of ωB97M-V's).", "of_which_eV": {"zero-point": -0.3, "spin–orbit": 0.0}}, {"dissociative ionisation": "e⁻ + MeCN → CN⁺ + CH3 + 2 e⁻", "eV": {"ωB97M-V": 19.38, "PBE0-D3(BJ)": 19.31, "r²SCAN-D4": 18.99, "B2GP-PLYP-D3(BJ)": 19.39, "CCSD(T)": 19.2}, "agreement": "They agree on its sign, and span 0.40 eV (2% of ωB97M-V's).", "of_which_eV": {"zero-point": -0.32, "spin–orbit": 0.0}, "dissociation_energy_of_MeCN⁺_into_these_in_ωB97M-V_eV": 7.51}, {"dissociative ionisation": "e⁻ + MeCN → CN + CH3⁺ + 2 e⁻", "eV": {"ωB97M-V": 15.27, "PBE0-D3(BJ)": 15.4, "r²SCAN-D4": 15.24, "B2GP-PLYP-D3(BJ)": 15.16, "CCSD(T)": 15.01}, "agreement": "They agree on its sign, and span 0.39 eV (3% of ωB97M-V's).", "of_which_eV": {"zero-point": -0.25, "spin–orbit": 0.0}, "dissociation_energy_of_MeCN⁺_into_these_in_ωB97M-V_eV": 3.41}, {"dissociative attachment": "e⁻ + MeCN → CN⁻ + CH3", "eV": {"ωB97M-V": 1.35, "PBE0-D3(BJ)": 1.52, "r²SCAN-D4": 1.3, "B2GP-PLYP-D3(BJ)": 1.38, "CCSD(T)": 1.35}, "agreement": "They agree on its sign, and span 0.22 eV (16% of ωB97M-V's).", "of_which_eV": {"zero-point": -0.3, "spin–orbit": 0.0}}, {"dissociative attachment": "e⁻ + MeCN → CN + CH3⁻", "eV": {"ωB97M-V": 5.48, "PBE0-D3(BJ)": 5.48, "r²SCAN-D4": 5.21, "B2GP-PLYP-D3(BJ)": 5.43, "CCSD(T)": 5.15}, "agreement": "They agree on its sign, and span 0.33 eV (6% of ωB97M-V's).", "of_which_eV": {"zero-point": -0.33, "spin–orbit": 0.0}}, {"ion pair": "e⁻ + MeCN → CN⁻ + CH3⁺ + e⁻", "eV": {"ωB97M-V": 11.09, "PBE0-D3(BJ)": 11.51, "r²SCAN-D4": 11.45, "B2GP-PLYP-D3(BJ)": 11.16, "CCSD(T)": 11.16}, "agreement": "They agree on its sign, and span 0.42 eV (4% of ωB97M-V's).", "of_which_eV": {"zero-point": -0.26, "spin–orbit": 0.0}}]}, {"parts": [{"species": "CMe", "name": "methylcarbon", "spins": {"CMe": "doublet", "CMe⁺": "singlet", "CMe⁻": "triplet"}, "in_ωB97M-V_eV": {"adiabatic ionisation energy": 8.34, "adiabatic electron affinity": 0.46}}, {"species": "N", "name": "nitrogen atom", "spins": {"N": "quartet", "N⁺": "triplet"}, "in_ωB97M-V_eV": {"adiabatic ionisation energy": 14.53}, "notes": ["The lowest form found of N⁻ doesn't hold its electron in ωB97M-V."]}], "thresholds": [{"bond dissociation energy at 0 K": "MeCN → CMe + N", "eV": {"ωB97M-V": 9.21, "PBE0-D3(BJ)": 9.17, "r²SCAN-D4": 9.02, "B2GP-PLYP-D3(BJ)": 9.23, "CCSD(T)": 9.14}, "agreement": "They agree on its sign, and span 0.21 eV (2% of ωB97M-V's).", "of_which_eV": {"zero-point": -0.28, "spin–orbit": 0.0}}, {"dissociative ionisation": "e⁻ + MeCN → CMe⁺ + N + 2 e⁻", "eV": {"ωB97M-V": 17.55, "PBE0-D3(BJ)": 17.76, "r²SCAN-D4": 17.66, "B2GP-PLYP-D3(BJ)": 17.74, "CCSD(T)": 17.58}, "agreement": "They agree on its sign, and span 0.21 eV (1% of ωB97M-V's).", "of_which_eV": {"zero-point": -0.35, "spin–orbit": 0.0}, "dissociation_energy_of_MeCN⁺_into_these_in_ωB97M-V_eV": 5.69}, {"dissociative ionisation": "e⁻ + MeCN → CMe + N⁺ + 2 e⁻", "eV": {"ωB97M-V": 23.74, "PBE0-D3(BJ)": 23.87, "r²SCAN-D4": 23.82, "B2GP-PLYP-D3(BJ)": 23.73, "CCSD(T)": 23.63}, "agreement": "They agree on its sign, and span 0.24 eV (1% of ωB97M-V's).", "of_which_eV": {"zero-point": -0.28, "spin–orbit": 0.0}, "dissociation_energy_of_MeCN⁺_into_these_in_ωB97M-V_eV": 11.87}, {"dissociative attachment": "e⁻ + MeCN → CMe⁻ + N", "eV": {"ωB97M-V": 8.76, "PBE0-D3(BJ)": 8.59, "r²SCAN-D4": 8.34, "B2GP-PLYP-D3(BJ)": 8.76, "CCSD(T)": 8.63}, "agreement": "They agree on its sign, and span 0.42 eV (5% of ωB97M-V's).", "of_which_eV": {"zero-point": -0.29, "spin–orbit": 0.0}}, {"ion pair": "e⁻ + MeCN → CMe⁻ + N⁺ + e⁻", "eV": {"ωB97M-V": 23.28, "PBE0-D3(BJ)": 23.29, "r²SCAN-D4": 23.14, "B2GP-PLYP-D3(BJ)": 23.26, "CCSD(T)": 23.13}, "agreement": "They agree on its sign, and span 0.16 eV (1% of ωB97M-V's).", "of_which_eV": {"zero-point": -0.29, "spin–orbit": 0.0}}]}, {"parts": [{"species": "CH2CN", "name": "cyanomethyl radical", "spins": {"CH2CN": "doublet", "CH2CN⁺": "singlet", "CH2CN⁻": "singlet"}, "in_ωB97M-V_eV": {"adiabatic ionisation energy": 10.21, "adiabatic electron affinity": 1.55}}, {"species": "H", "name": "hydrogen atom", "spins": {"H": "doublet", "H⁺": "singlet", "H⁻": "singlet"}, "in_ωB97M-V_eV": {"adiabatic ionisation energy": 13.45, "adiabatic electron affinity": 0.76}}], "thresholds": [{"bond dissociation energy at 0 K": "MeCN → CH2CN + H", "eV": {"ωB97M-V": 4.07, "PBE0-D3(BJ)": 3.9, "r²SCAN-D4": 3.79, "B2GP-PLYP-D3(BJ)": 4.04, "CCSD(T)": 4.09}, "agreement": "They agree on its sign, and span 0.30 eV (7% of ωB97M-V's).", "of_which_eV": {"zero-point": -0.39, "spin–orbit": 0.0}}, {"dissociative ionisation": "e⁻ + MeCN → CH2CN⁺ + H + 2 e⁻", "eV": {"ωB97M-V": 14.28, "PBE0-D3(BJ)": 14.29, "r²SCAN-D4": 14.24, "B2GP-PLYP-D3(BJ)": 14.23, "CCSD(T)": 14.34}, "agreement": "They agree on its sign, and span 0.11 eV (1% of ωB97M-V's).", "of_which_eV": {"zero-point": -0.38, "spin–orbit": 0.0}, "dissociation_energy_of_MeCN⁺_into_these_in_ωB97M-V_eV": 2.42}, {"dissociative ionisation": "e⁻ + MeCN → CH2CN + H⁺ + 2 e⁻", "eV": {"ωB97M-V": 17.53, "PBE0-D3(BJ)": 17.54, "r²SCAN-D4": 17.4, "B2GP-PLYP-D3(BJ)": 17.62, "CCSD(T)": 17.7}, "agreement": "They agree on its sign, and span 0.30 eV (2% of ωB97M-V's).", "of_which_eV": {"zero-point": -0.39, "spin–orbit": 0.0}, "dissociation_energy_of_MeCN⁺_into_these_in_ωB97M-V_eV": 5.66}, {"dissociative attachment": "e⁻ + MeCN → CH2CN⁻ + H", "eV": {"ωB97M-V": 2.52, "PBE0-D3(BJ)": 2.45, "r²SCAN-D4": 2.41, "B2GP-PLYP-D3(BJ)": 2.52, "CCSD(T)": 2.58}, "agreement": "They agree on its sign, and span 0.17 eV (7% of ωB97M-V's).", "of_which_eV": {"zero-point": -0.41, "spin–orbit": 0.0}}, {"dissociative attachment": "e⁻ + MeCN → CH2CN + H⁻", "eV": {"ωB97M-V": 3.31, "PBE0-D3(BJ)": 3.32, "r²SCAN-D4": 3.11, "B2GP-PLYP-D3(BJ)": 3.53, "CCSD(T)": 3.37}, "agreement": "They agree on its sign, and span 0.42 eV (13% of ωB97M-V's).", "of_which_eV": {"zero-point": -0.39, "spin–orbit": 0.0}}, {"ion pair": "e⁻ + MeCN → CH2CN⁺ + H⁻ + e⁻", "eV": {"ωB97M-V": 13.52, "PBE0-D3(BJ)": 13.71, "r²SCAN-D4": 13.56, "B2GP-PLYP-D3(BJ)": 13.72, "CCSD(T)": 13.62}, "agreement": "They agree on its sign, and span 0.20 eV (1% of ωB97M-V's).", "of_which_eV": {"zero-point": -0.38, "spin–orbit": 0.0}}]}], "notes": ["In ωB97M-V the lowest dissociative ionisation here is e⁻ + MeCN → CH2CN⁺ + H + 2 e⁻, at 14.28 eV. It's the lowest in the other methods too.", "In ωB97M-V the lowest dissociative attachment here is e⁻ + MeCN → CN⁻ + CH3, at 1.35 eV. It's the lowest in the other methods too."]}, "structures": [{"species": "MeCN", "spin": "singlet", "in_ωB97X-D3(BJ)": {"parts": [{"part": "CH3", "count": 1, "distances_Å": {"C–H": [1.091, 1.091, 1.091]}, "Hirshfeld_charge_e": 0.18}, {"part": "C", "count": 1, "distances_Å": {"C–C": 1.462}, "Hirshfeld_charge_e": 0.07}, {"part": "N", "count": 1, "distances_Å": {"C–N": 1.148}, "Hirshfeld_charge_e": -0.25}], "zero_point_energy_eV": 1.245, "harmonic_wavenumbers_cm⁻¹": "389 390 939 1068 1068 1420 1482 1482 2414 3088 3170 3170", "atoms_Å": "C 0.000 0.000 0.000; C 1.459 0.026 -0.091; N 2.604 0.046 -0.163; H -0.388 -0.872 -0.528; H -0.304 -0.051 1.046; H -0.415 0.903 -0.449"}}, {"species": "MeCN⁺", "spin": "doublet", "⟨S²⟩_in_ωB97M-V": 0.75, "starts_relaxed": {"by the learned potential": 26, "by DFT": 8}, "in_ωB97X-D3(BJ)": {"parts": [{"part": "CH3", "count": 1, "distances_Å": {"C–H": [1.096, 1.098, 1.123]}, "Hirshfeld_charge_e": 0.51, "Hirshfeld_spin": 0.15}, {"part": "C", "count": 1, "distances_Å": {"C–C": 1.405}, "Hirshfeld_charge_e": 0.35, "Hirshfeld_spin": 0.24}, {"part": "N", "count": 1, "distances_Å": {"C–N": 1.205}, "Hirshfeld_charge_e": 0.14, "Hirshfeld_spin": 0.61}], "zero_point_energy_eV": 1.105, "harmonic_wavenumbers_cm⁻¹": "289 333 524 784 976 1187 1239 1413 2125 2829 3048 3080", "atoms_Å": "C 0.000 0.000 0.000; C 1.400 -0.011 -0.113; N 2.599 -0.052 -0.232; H -0.325 -0.875 -0.624; H -0.324 -0.221 1.026; H -0.440 0.896 -0.454"}}], "run_times": ["ωB97X-D3(BJ) relaxations of a neutral species, with its vibrations, and its single points in four functionals and with spin–orbit coupling, and its ions at that structure, its Hartree–Fock orbitals and its dipole in small fields, in PySCF, 7 runs (1 to 6 atoms): 6 to 161 s each on 4 vCPUs (AMD EPYC).", "CCSD(T) in a quadruple-zeta basis, in PySCF, 19 runs (1 to 6 atoms): 4 to 62 s each on 4 vCPUs (AMD EPYC, Intel Xeon).", "search over the ions' shapes, conformers and spins, with the learned potential OrbMol-v2, 4 runs (4 to 6 atoms): 21 to 24 s each on 4 vCPUs (AMD EPYC, Intel Xeon).", "ωB97X-D3(BJ) relaxations of a cation, with its vibrations, and its single points in four functionals and with spin–orbit coupling, in PySCF, 7 runs (1 to 6 atoms): 4 to 126 s each on 4 vCPUs (AMD EPYC).", "ωB97X-D3(BJ) relaxations of an anion, in PySCF, 2 runs (1 to 6 atoms): 15 to 135 s each on 4 vCPUs (AMD EPYC).", "search over shapes, conformers and spins, with the learned potential OrbMol-v2, 3 runs (2 to 5 atoms): 12 to 22 s each on 4 vCPUs (AMD EPYC, Intel Xeon).", "ωB97X-D3(BJ) relaxations of an anion, with its vibrations, and its single points in four functionals and with spin–orbit coupling, in PySCF, 5 runs (1 to 5 atoms): 4 to 114 s each on 4 vCPUs (AMD EPYC)."]}